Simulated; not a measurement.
{"formula": "Eu2Sn2O7", "space_group": "Fd-3m", "property": "effective masses", "method": {"name": "r²SCAN without spin–orbit coupling or phonons, as the bare bands' conductivity masses, averaged over each edge's carriers at 300 K", "program": "The DFT code and BoltzTraP2 26.3.1", "known_error": "We have no test on magnets or on bands as narrow as its electrons' and holes', whose masses depend strongly on the functional, and whose real carriers often hop as small polarons."}, "notes": ["The distance to the next band is the least at one k-point, among the states within 0.1 eV of the edge.", "A density-of-states mass is that of one band with both spins which would hold as many carriers.", "Spin–orbit coupling on its heavy atoms can change the masses markedly.", "The moments are held in their order, which a real crystal may have lost at 300 K. Another order, even of nearly the same energy, can halve or double a heavy mass.", "The remaining notes are on the crystal's structure and ground state.", "r²SCAN puts Eu's filled 4f levels too high, which narrows the gap of a compound of divalent Eu or closes it, and its volume can be 5% too small. It also binds trivalent Eu too weakly, by about 0.6 eV for each Eu atom beyond its usual error, in our test against measurement.", "Beside the open 4f shell of trivalent Ce, Eu or Yb, the gap in r²SCAN usually opens at the 4f levels, and was 4 to 8 times too narrow in our tests on five oxides.", "r²SCAN can choose the wrong magnetic order, or give one to a crystal that really has none."], "caution": "Some of these results are doubtful; see the notes after them.", "values": {"electron_mass_mₑ": 6.0, "electron_density_of_states_mass_mₑ": 3.5, "effective_density_of_conduction_states_at_300_K_per_cm3": 1.6e+20, "conduction_bottom_at": "Γ", "distance_to_the_next_conduction_band_of_its_spin_eV": 0.05, "distance_to_the_conduction_bottom_of_the_other_spin_eV": 2.9, "hole_mass_mₑ": 17, "hole_density_of_states_mass_mₑ": 17, "effective_density_of_valence_states_at_300_K_per_cm3": 1.8e+21, "valence_top_at": "Γ", "distance_to_the_next_valence_band_of_its_spin_eV": 0.0, "distance_to_the_valence_top_of_the_other_spin_eV": 0.38}, "structure": {"origin_choice": 2, "cell": {"a": 10.507}, "sites": [["Eu", "16c", 0, 0, 0], ["Sn", "16d", 0.5, 0.5, 0.5], ["O", "8a", 0.125, 0.125, 0.125], ["O", "48f", 0.4153, 0.125, 0.125]], "relaxed_in": "r²SCAN", "starting_structure": "a calculated one from the Materials Project"}, "ground_state": {"method": "r²SCAN", "program": "dft", "energy_above_hull_meV_per_atom": 0, "magnetic_order": "ferromagnetic"}, "notes_on_the_results": {"notes": ["Three bands of one spin meet at the valence top.", "The gap of these bands, 0.45 eV, is well under HSE06's, 3.05, so their edges may be other states than the real ones, or have other shapes.", "The remaining notes are on the crystal's structure and ground state.", "Its Eu has a moment of about 6 μB, which marks it as trivalent, or nearly so. The real trivalent ion has no moment in its ground state, since its orbital moment, which is left out here, cancels its spin. r²SCAN also puts its one empty majority-spin 4f level at or just above the Fermi level, which closes any real gap or makes it far too narrow."]}, "run_times": {"this_property": ["r²SCAN single point with band energies, 7 runs (22 atoms, 128 k-points, spin-polarised): from 12 s (bands at 16 k-points) to 47 s (bands at 160 k-points) on 16 vCPUs (AMD EPYC), summing to 3.6 min.", "r²SCAN single point with band energies (22 atoms, 128 k-points, bands at 1 k-point, spin-polarised): 26 s on 4 vCPUs (AMD EPYC).", "BoltzTraP2, band interpolation and Boltzmann transport (22 atoms, 16 bands, 84 irreducible k-points): 8 s on 4 vCPUs (AMD EPYC).", "Together these used 60 vCPU-minutes."]}}